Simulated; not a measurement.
{"formula": "ZrTi2Ru", "space_group": "Immm", "property": "plasma frequency and Fermi velocity", "method": {"name": "r²SCAN", "program": "The DFT code and BoltzTraP2 26.3.1", "known_error": "In our tests on 28 metals, its plasma frequencies missed the measured ones by 13% in the median and were mostly too high, most of all in the magnets Fe and FeSn, at 1.7 and 2.6 times the measured."}, "notes": ["BoltzTraP2 interpolated the bands from 1178 irreducible k-points. The sums over the Fermi surface are at 300 K, without spin–orbit coupling. The plasma frequency is Drude's, unscreened. All electrons are taken to have one mean free path λ, which isn't calculated. Correlations that make electrons heavier are left out."], "structure": {"cell": {"a": 3.163, "b": 4.644, "c": 9.387}, "sites": [["Zr", "2a", 0, 0, 0], ["Ti", "4j", 0.5, 0, 0.2758], ["Ru", "2c", 0.5, 0.5, 0]], "relaxed_in": "r²SCAN", "starting_structure": "a calculated one from the Alexandria database"}, "values": {"plasma_frequency_eV": 3.81, "rms_fermi_velocity_1e5_m_per_s": 3.09, "resistivity_times_mean_free_path_1e-16_ohm_m2": 11.2, "lowest_plasma_frequency_eV": 3.57, "highest_plasma_frequency_eV": 4.25, "resistivity_times_mean_free_path_along_best_axis_1e-16_ohm_m2": 8.81, "resistivity_times_mean_free_path_along_worst_axis_1e-16_ohm_m2": 13.2}, "ground_state": {"method": "r²SCAN", "program": "dft", "energy_above_hull_meV_per_atom": 49, "magnetic_order": "none"}, "notes_on_the_results": {"notes": ["The plasma frequency is 4.25 eV along a, 3.58 along b and 3.57 along c, with a root mean square of 3.81. On their own k-mesh, these sums have 1.00 states per eV and atom at the Fermi level.", "The resistivity times λ is 8.81 × 10⁻¹⁶ Ω m² along a, 12.9 along c and 13.2 along b, with a harmonic mean of 11.2."]}, "run_times": {"this_property": ["r²SCAN single point with band energies, 4 runs (4 atoms, 648 k-points): from 11 s (bands at 188 k-points) to 15 s (bands at 320 k-points) on 4 vCPUs (AMD EPYC), summing to 54 s.", "r²SCAN single point with band energies (4 atoms, 648 k-points, bands at 1,178 k-points): 9 s on 16 vCPUs (AMD EPYC).", "BoltzTraP2, band interpolation and Boltzmann transport, 3 runs (4 atoms): from 4 s (4 bands, 188 irreducible k-points) to 10 s (5 bands, 1,178 irreducible k-points) on 4 vCPUs (AMD EPYC), summing to 20 s.", "Together these used 7.3 vCPU-minutes."]}}